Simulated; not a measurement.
{"formula": "Cs2ZnGe3Te8", "space_group": "P2_12_12_1", "property": "relaxed structure and ground state", "method": {"name": "PBE0", "program": "dft", "in_general": "The crystal is relaxed with density functional theory in a plane-wave PAW code, using PBE0, a hybrid functional with a quarter of exact exchange, with spin. DFT starts from a learned potential's guess (PET-MAD or PET-OMat) where that lies near the starting structure, and from the starting structure too where the guess goes far. A few collinear magnetic orders are tried wherever a moment survives, and the relaxation keeps the starting symmetry unless such an order lowers it. All this is at 0 K, for perfectly ordered crystals, without zero-point energy, spin–orbit coupling, a Hubbard U or long-range dispersion forces. Here r²SCAN relaxes each crystal first and searches its magnetic orders. PBE0 then relaxes it again on a coarser k-mesh, and its energy is corrected to the usual mesh by the change that r²SCAN shows between the two. In HSE06, where we tested it, that leaves an error of about 2 meV per atom in an insulator, and up to 20 in a metal. Where both functionals give a crystal no moments and a gap of over 0.15 eV, and r²SCAN shows that the coarser mesh displaces its structure, that is corrected in the same way.", "caveats": ["PBE0 is meant for wide gaps. In our tests, those that it put under 5 eV were 0.5 eV too wide on average, though ZnO's and AgCl's were a little too narrow.", "Spin–orbit coupling, which is left out, may narrow this gap. In our tests on 257 tellurides, pooled over methods from PBE and r²SCAN to hybrids and G₀W₀, it took 0.2 eV off the gap in the median, and up to 0.6."]}, "structure": {"cell": {"a": 8.262, "b": 14.067, "c": 18.981}, "sites": [["Cs", "4a", 0.2483, 0.1191, 0.4473], ["Cs", "4a", 0.2553, 0.8003, 0.3498], ["Zn", "4a", 0.0137, 0.0002, 0.1516], ["Ge", "4a", 0.0077, 0.5169, 0.8473], ["Ge", "4a", 0.2373, 0.557, 0.5202], ["Ge", "4a", 0.2346, 0.5564, 0.1791], ["Te", "4a", 0.004, 0.8995, 0.545], ["Te", "4a", 0.0061, 0.9001, 0.7608], ["Te", "4a", 0.0189, 0.1183, 0.262], ["Te", "4a", 0.0244, 0.1118, 0.037], ["Te", "4a", 0.2413, 0.3761, 0.5507], ["Te", "4a", 0.2366, 0.3802, 0.3449], ["Te", "4a", 0.2412, 0.1257, 0.6525], ["Te", "4a", 0.2343, 0.3756, 0.1481]], "relaxed_in": "PBE0", "starting_structure": "a measured one from the Crystallography Open Database", "before_relaxation": {"space_group": "P2_12_12_1", "cell": {"a": 8.134, "b": 13.114, "c": 18.826}, "sites": [["Cs", "4a", 0.2474, 0.1158, 0.4498], ["Cs", "4a", 0.2467, 0.8198, 0.3487], ["Zn", "4a", 0.0118, 0.0002, 0.1543], ["Ge", "4a", 0.004, 0.5141, 0.847], ["Ge", "4a", 0.2366, 0.57, 0.517], ["Ge", "4a", 0.2428, 0.5558, 0.1761], ["Te", "4a", 0.0087, 0.8841, 0.5472], ["Te", "4a", 0.0134, 0.8905, 0.7621], ["Te", "4a", 0.0201, 0.1203, 0.268], ["Te", "4a", 0.0296, 0.1245, 0.0426], ["Te", "4a", 0.2394, 0.3754, 0.5457], ["Te", "4a", 0.2402, 0.3736, 0.3427], ["Te", "4a", 0.2434, 0.1342, 0.6518], ["Te", "4a", 0.2457, 0.3614, 0.1473]]}}, "values": {"volume_Å3_per_atom": 39.39, "density_g_per_cm3": 4.73, "formation_energy_eV_per_atom": -0.512, "band_gap_eV": 2.0, "least_direct_gap_eV": 2.0, "magnetic_order": "none"}, "measured": ["Measured at an unlisted temperature: a = 8.134 Å, b = 13.114 Å and c = 18.826 Å (Morris et al., Chemistry of Materials, 2013; COD 4001808). The relaxed volume is 9.8% larger. In the measured cell, the relaxed fractional coordinates put every atom within 0.27 Å of its measured place. One Cs atom's nearest Cs in the measured crystal lies at 4.32 Å, and in the relaxed one those two lie 4.85 Å apart. Either the calculation or the measurement may be at fault, since published coordinates are often much less sure than the cell."], "notes_on_the_results": {"notes": ["Relaxed Cs₂ZnGe₃Te₈: space group P2_12_12_1, 56 atoms in the primitive cell, 39.39 Å³ per atom, 4.73 g/cm³", "Neighbours: Cs1 has 9 Te at 3.90 to 4.19 Å. Cs2 has 9 Te at 3.89 to 4.47 Å [1 more Te at 4.95 Å]. Zn has 4 Te (1 at 2.67, 2 at 2.68 and 1 at 2.69 Å) [ZnTe₄ tetrahedron, angles 100 to 115°]. Ge1, Ge2 and Ge3 have 4 Te at 2.53 to 2.63 Å [GeTe₄ tetrahedron, angles 98 to 117°]. Te1 and Te5 have 2 Ge at 2.60 to 2.63 Å (82 to 101° apart) and 3 Cs at 4.01 to 4.47 Å. Te2 and Te8 have 2 Ge at 2.59 to 2.63 Å (82 to 99° apart) and 2 Cs at 4.08 to 4.35 Å. Te3 and Te7 have 1 Ge at 2.53 to 2.56 Å, 1 Zn at 2.68 to 2.69 Å (Ge–Te–Zn 97 to 102°) and 2 Cs at 3.89 to 4.02 Å. Te4 has 1 Ge at 2.54 Å, 1 Zn at 2.68 Å (Ge–Te–Zn 98°) and 3 Cs (2 at 4.12 and 1 at 4.18 Å). Te6 has 1 Ge at 2.56 Å, 1 Zn at 2.67 Å (Ge–Te–Zn 106°) and 1 Cs at 4.16 Å. The shortest Ge–Ge distance is 3.42 Å and Zn–Ge 3.89 Å.", "Formation energy: −0.512 eV per atom, from bcc Cs (space group Im-3m), hcp Zn (space group P6_3/mmc), Ge (space group Fd-3m) and trigonal Te (space group P3_121).", "Magnetism: no moments.", "r²SCAN had relaxed the crystal to 38.28 Å³ per atom.", "Band gap (PBE0): 2.00 eV, direct, at Γ. Spin–orbit coupling, which is left out, may narrow this gap. In our tests on 257 tellurides, pooled over methods from PBE and r²SCAN to hybrids and G₀W₀, it took 0.2 eV off the gap in the median, and up to 0.6. On this structure r²SCAN's gap is 0.86 eV, and direct. PBE0 is meant for wide gaps. In our tests, those that it put under 5 eV were 0.5 eV too wide on average, though ZnO's and AgCl's were a little too narrow."]}, "run_times": {"this_calculation": ["The learned potential PET-MAD, first guess at the structure, which DFT may not use (56 atoms): 23 s on 4 vCPUs (AMD EPYC).", "r²SCAN single point, 4 runs (56 atoms): from 74 s to 3.9 min (both of those: 32 k-points) on 16 vCPUs, summing to 9.5 min.", "r²SCAN single point, 2 runs (56 atoms, 2 k-points): 36 to 38 s each on 4 vCPUs (AMD EPYC).", "r²SCAN relaxation, 4 runs (56 atoms): from 55 s (2 k-points, 10 steps) to 8.7 min (12 k-points, 10 steps) on 16 vCPUs, summing to 15 min.", "PBE0 relaxation (56 atoms, 2 k-points, 10 steps): 3.5 min on 32 vCPUs (AMD EPYC).", "PBE0 single point, 2 runs (56 atoms, 2 k-points): 35 to 55 s each on 32 vCPUs (AMD EPYC).", "r²SCAN single point with band energies, 2 runs (56 atoms, 12 k-points): 84 s (bands at 4 k-points) and 7.9 min (bands at 39 k-points) on 16 vCPUs (Intel Xeon).", "Together these used 12 vCPU-hours."]}}